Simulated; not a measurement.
{"formula": "Cu6AuSi2", "space_group": "C2/m", "property": "Mössbauer parameters", "of": {"nucleus": "197Au"}, "method": {"name": "r²SCAN", "program": "dft", "known_error": "Those of linear gold(I) were 11 to 38% too small, and those of square-planar gold(III) up to 1.9 mm/s off, most of all where the measured one is near zero."}, "notes": ["Spin–orbit coupling is left out, which can move the gradients at and beside Au. In our tests it moved some heavy elements' by next to nothing, and Bi's in Bi₂Se₃ by over half.", "The line was fitted to shifts from −1.47 to +2.45 mm/s, so one outside that range may be further off."], "structure": {"cell": {"a": 8.363, "b": 3.968, "c": 7.174, "beta": 100.73}, "sites": [["Cu", "4i", 0.1467, 0, 0.5706], ["Cu", "4i", 0.2939, 0, 0.9207], ["Cu", "4i", 0.4611, 0, 0.6619], ["Au", "2a", 0, 0, 0], ["Si", "4i", 0.2391, 0, 0.2717]], "relaxed_in": "r²SCAN", "starting_structure": "a calculated one from the Alexandria database"}, "values": {"sites": {"Au": {"isomer_shift_mm_per_s": null, "quadrupole_splitting_mm_per_s": -2.88, "Vzz_1e21_V_per_m2": -25.4, "asymmetry": 0.66, "Vzz_axis": "at 29° to its shortest bond (to Si)"}}}, "ground_state": {"method": "r²SCAN", "program": "dft", "energy_above_hull_meV_per_atom": 72, "magnetic_order": "none"}, "notes_on_the_results": {"notes": ["The parameters are for atoms at rest. Velocities are for the γ ray of 77.3 keV. The splitting has the sign of eQVzz, for the ground level's tabulated quadrupole moment Q of +547 mb (Stone, IAEA, INDC(NDS)-0833, 2021).", "At Au the isomer shift comes out as +2.65 mm/s.", "By Löwdin's projections in the DFT code, Au's d orbitals hold 9.69 electrons, and dxy + dx²−y² − (dxz + dyz)/2 − dz² is +0.10, with z along the axis of Vzz. These counts move charge from anions to cations, so they compare only between sites with like neighbours, and to about 0.03 electron. A positive imbalance makes Vzz more positive, but uneven p orbitals, which aren't counted, often outweigh it.", "The isomer shift is against a source in Pt, from the density at the nucleus by a straight line that is fitted to the measured shifts of 12 sites. It misses those by nearly a fifth of their range, so the shift isn't given as a value."]}, "run_times": {"this_property": ["r²SCAN single point with electric field gradients (9 atoms, 3,456 k-points): 93 s on 16 vCPUs (Intel Xeon).", "r²SCAN single point with electric field gradients on a coarser k-mesh as a check (9 atoms, 1,600 k-points): 36 s on 4 vCPUs (AMD EPYC).", "r²SCAN single point (9 atoms, 784 k-points): 19 s on 16 vCPUs (AMD EPYC).", "Together these used 32 vCPU-minutes."]}}